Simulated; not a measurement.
{"material": "Ir(111) on Re-ended ReB₂(0001) (rhenium diboride structure)", "family": "metal films on borides", "design": {"metal": "Ir(111)", "substrate": "ReB2(0001):Re"}, "interface": "Ir(111) on Re-ended ReB₂(0001) (rhenium diboride structure)", "metal_structure": "fcc", "model": "A clean film on a clean face, at 0 K. It is strained to a common cell with at least six of its atoms to a layer, and never to a smaller one or a multiple of that, even where the two lattices match, so it usually meets the face at many different sites. The work of adhesion is the work to part them, or twice the metal's surface energy if that is less. The contact angle follows from it by the Young–Dupré equation.", "method": "r²SCAN+rVV10 with PAW at 450 eV, in the DFT code. The learned potential PET-MAD searched for the face's reconstruction and the film's placing, and DFT relaxed the lowest that it found, with the ceramic's lower half held and the film's outer layers rigid. There is no dipole correction. Each material's crystal and surface energy, and an insulator's band edges, were calculated once beforehand, and aren't among this design's timed runs.", "check_against_measurements": {"summary": "The work of adhesion was compared with published wetting, mostly read at second hand (Samsonov 1973, Passerone 2006 and 2007, and others). Nearly all is of liquid drops, whose works were divided by 0.78, the median ratio of the liquids' measured tensions to the calculated surface energies. On 18 pairs, changes were 1.21 J/m² off, against 1.36 for predicting none. All 18 were calculated to wet fully, though 13 were measured at over 90°, perhaps on oxidised faces. Each value is then twice the metal's surface energy, whatever the substrate. With one disputed pair, Cu on TiB₂, the method is no better than predicting no change. The height is unchecked. Those pairs are all on TiB₂, ZrB₂ and HfB₂, so the other borides are unchecked, as are films of Sb, Bi and compounds.", "properties": {"work of adhesion": {"bar": "missed, with an error in a change of 1.21 J/m² where at most 0.45 was allowed, and 55% of signs right where 80% were needed", "least_change_taken_as_resolved": "1.3 J/m²"}}}, "known_limit": "The work to part is the strained film's, while the metal's surface energy is the unstrained one. The contact angle, the cap on the work of adhesion and any interface energy therefore mix the two, and may be biased where the strain changes the film's area by over 5%, as it does in this cell. The size of that bias wasn't calculated.", "warnings": ["This face's ending names its highest atoms, or an ionic crystal's highest cation, which needn't make up its whole outer plane."], "work_of_adhesion_J_per_m2": 5.68, "work_to_part_J_per_m2": 5.68, "work_to_part_before_sides_relax_J_per_m2": 6.25, "work_to_part_by_PET_MAD_J_per_m2": 5.37, "given_back_as_sides_relax_J_per_m2": {"film": 0.36, "ceramic": 0.21}, "contact_angle_degrees": 17, "metal_surface_energy_J_per_m2": 2.91, "ceramic_surface_energy_mean_of_both_faces_J_per_m2": 4.27, "first_layer_above_highest_ceramic_atom_angstrom": 2.23, "first_layer_to_nearest_ceramic_atom": {"Ir–Re": {"least_angstrom": 2.47, "mean_angstrom": 2.56, "film_atoms": 13, "film_atoms_near_the_least": 13, "near_means_within_angstrom": 0.35}, "Ir–B": {"least_angstrom": 3.62, "mean_angstrom": 3.82, "film_atoms": 13, "film_atoms_near_the_least": 8, "near_means_within_angstrom": 0.35}}, "in_the_top_angstrom_of_a_cell_of_the_bare_face": "1 Re", "area_angstrom2": 87.2, "film_principal_strains": [0.0267, 0.0267], "angle_as_laid_between_film_shortest_in_plane_bond_and_face_shortest_repeat_degrees": 16.1, "k_mesh": [3, 3, 1], "crystals": ["ReB₂ is indexed in P63/mmc, with a = 2.897 Å, c = 7.457 Å, as DFT relaxed it. It started from the Crystallography Open Database's entry 2310090, which PET-MAD relaxed first."], "structure_relaxed_by_PET_MAD": {"cell_angstrom": [[0.0, 10.036, 0.0], [-8.692, 5.018, 0.0], [0.0, 0.0, 32.717]], "elements": ["Re", "Re", "Re", "Re", "Re", "Re", "Re", "Re", "Re", "Re", "Re", "Re", "B", "B", "B", "B", "B", "B", "B", "B", "B", "B", "B", "B", "B", "B", "B", "B", "B", "B", "B", "B", "B", "B", "B", "B", "Re", "Re", "Re", "Re", "Re", "Re", "Re", "Re", "Re", "Re", "Re", "Re", "B", "B", "B", "B", "B", "B", "B", "B", "B", "B", "B", "B", "B", "B", "B", "B", "B", "B", "B", "B", "B", "B", "B", "B", "Re", "Re", "Re", "Re", "Re", "Re", "Re", "Re", "Re", "Re", "Re", "Re", "B", "B", "B", "B", "B", "B", "B", "B", "B", "B", "B", "B", "B", "B", "B", "B", "B", "B", "B", "B", "B", "B", "B", "B", "Re", "Re", "Re", "Re", "Re", "Re", "Re", "Re", "Re", "Re", "Re", "Re", "B", "B", "B", "B", "B", "B", "B", "B", "B", "B", "B", "B", "B", "B", "B", "B", "B", "B", "B", "B", "B", "B", "B", "B", "Ir", "Ir", "Ir", "Ir", "Ir", "Ir", "Ir", "Ir", "Ir", "Ir", "Ir", "Ir", "Ir", "Ir", "Ir", "Ir", "Ir", "Ir", "Ir", "Ir", "Ir", "Ir", "Ir", "Ir", "Ir", "Ir", "Ir", "Ir", "Ir", "Ir", "Ir", "Ir", "Ir", "Ir", "Ir", "Ir", "Ir", "Ir", "Ir", "Ir", "Ir", "Ir", "Ir", "Ir", "Ir", "Ir", "Ir", "Ir", "Ir", "Ir", "Ir", "Ir"], "positions_angstrom": [[-0.094, 6.781, 18.327], [-7.133, 9.268, 18.33], [-4.39, 9.218, 18.33], [0.062, 1.734, 18.346], [-5.77, 6.604, 18.345], [-2.935, 6.558, 18.328], [-7.332, 4.201, 18.346], [-4.344, 4.049, 18.329], [-1.334, 4.197, 18.324], [-5.764, 11.732, 18.327], [-2.894, 1.621, 18.329], [-1.565, 9.254, 18.331], [-1.452, 5.846, 16.872], [0.048, 3.357, 16.853], [-5.797, 8.338, 16.857], [-1.43, 10.878, 16.858], [-7.245, 5.851, 16.854], [-4.359, 5.799, 16.852], [-0.042, 8.392, 16.852], [-5.817, 13.389, 16.856], [-2.852, 3.328, 16.885], [-7.262, 10.917, 16.887], [-4.348, 10.869, 16.853], [-2.933, 8.321, 16.888], [-0.012, 6.706, 16.148], [-7.229, 9.214, 16.144], [-4.354, 9.185, 16.148], [0.013, 1.678, 16.15], [-5.797, 6.67, 16.15], [-2.913, 6.669, 16.149], [-7.261, 4.186, 16.15], [-4.342, 4.154, 16.143], [-1.43, 4.175, 16.146], [-5.804, 11.717, 16.145], [-2.887, 1.669, 16.146], [-1.474, 9.202, 16.145], [-1.45, 5.852, 14.62], [0.011, 3.346, 14.624], [-5.793, 8.358, 14.626], [-1.447, 10.873, 14.626], [-7.244, 5.852, 14.625], [-4.349, 5.84, 14.624], [-0.01, 8.369, 14.624], [-5.799, 13.38, 14.625], [-2.89, 3.34, 14.629], [-7.246, 10.878, 14.63], [-4.346, 10.87, 14.623], [-2.904, 8.356, 14.631], [-0.004, 6.69, 13.111], [-7.242, 9.201, 13.111], [-4.347, 9.198, 13.112], [-0.001, 1.673, 13.11], [-5.795, 6.687, 13.11], [-2.899, 6.686, 13.111], [-7.247, 4.18, 13.11], [-4.346, 4.176, 13.111], [-1.448, 4.181, 13.111], [-5.797, 11.707, 13.112], [-2.899, 1.671, 13.112], [-1.455, 9.199, 13.112], [-1.45, 5.853, 12.395], [-0.0, 3.345, 12.396], [-5.796, 8.362, 12.397], [-1.451, 0.836, 12.397], [-7.245, 5.853, 12.396], [-4.348, 5.851, 12.396], [-0.004, 8.363, 12.396], [-5.797, 3.344, 12.396], [-2.898, 3.344, 12.398], [-7.245, 10.872, 12.398], [-4.348, 10.871, 12.396], [-2.9, 8.362, 12.399], [0.0, 6.691, 10.878], [-7.243, 9.2, 10.878], [-4.346, 9.2, 10.878], [0.0, 1.673, 10.878], [-5.794, 6.691, 10.878], [-2.897, 6.691, 10.878], [-7.243, 4.182, 10.878], [-4.346, 4.182, 10.878], [-1.449, 4.182, 10.878], [-5.794, 11.709, 10.878], [-2.897, 1.673, 10.878], [-1.449, 9.2, 10.878], [-1.448, 5.854, 9.368], [-8.691, 8.363, 9.368], [-5.794, 8.363, 9.368], [-1.448, 0.836, 9.368], [-7.243, 5.854, 9.368], [-4.346, 5.854, 9.368], [-8.691, 13.382, 9.368], [-5.794, 3.345, 9.368], [-2.897, 3.345, 9.368], [-7.243, 10.872, 9.368], [-4.346, 10.872, 9.368], [-2.897, 8.363, 9.368], [-8.691, 11.709, 8.676], [-7.243, 9.2, 8.676], [-4.345, 9.2, 8.676], [-8.691, 6.69, 8.676], [-5.794, 6.69, 8.676], [-2.897, 6.69, 8.676], [-7.243, 4.182, 8.676], [-4.345, 4.182, 8.676], [-1.448, 4.182, 8.676], [-5.794, 11.709, 8.676], [-2.897, 1.672, 8.676], [-1.448, 9.2, 8.676], [-1.448, 5.854, 7.167], [-8.691, 8.363, 7.167], [-5.794, 8.363, 7.167], [-1.448, 10.872, 7.167], [-7.242, 5.854, 7.167], [-4.345, 5.854, 7.167], [-8.691, 13.381, 7.167], [-5.794, 13.381, 7.167], [-2.896, 3.345, 7.167], [-7.242, 10.872, 7.167], [-4.345, 10.872, 7.167], [-2.896, 8.363, 7.167], [-1.448, 7.526, 5.5], [-8.691, 10.036, 5.5], [-5.794, 10.036, 5.5], [-1.448, 2.508, 5.5], [-7.242, 7.526, 5.5], [-4.345, 7.526, 5.5], [-8.691, 15.054, 5.5], [-5.794, 5.017, 5.5], [-2.896, 5.017, 5.5], [-7.242, 12.545, 5.5], [-4.345, 12.545, 5.5], [-2.896, 10.036, 5.5], [-2.896, 6.69, 5.547], [-1.448, 4.181, 5.547], [-7.242, 9.199, 5.547], [-2.896, 11.708, 5.547], [-8.691, 6.69, 5.547], [-5.793, 6.69, 5.547], [-1.448, 9.199, 5.547], [-7.242, 14.217, 5.547], [-4.345, 4.181, 5.547], [-8.691, 11.708, 5.547], [-5.793, 11.708, 5.547], [-4.345, 9.199, 5.547], [-11.158, 22.241, 20.723], [-11.905, 24.802, 20.612], [-12.596, 17.442, 20.619], [-14.558, 25.53, 20.618], [-13.201, 20.434, 20.535], [-15.085, 18.237, 20.581], [-8.452, 21.145, 20.725], [-14.021, 22.971, 20.586], [-15.924, 20.911, 20.499], [-9.004, 13.779, 20.536], [-16.87, 23.508, 20.539], [-9.971, 16.522, 20.589], [-10.746, 19.373, 20.734], [-9.583, 22.441, 22.839], [-10.302, 15.097, 22.844], [-11.046, 17.787, 22.834], [-13.023, 15.899, 22.85], [-11.718, 20.625, 22.843], [-13.692, 18.657, 22.847], [-15.642, 26.709, 22.837], [-12.381, 23.277, 22.835], [-14.388, 21.328, 22.831], [-16.33, 19.382, 22.829], [-15.08, 23.976, 22.844], [-8.352, 17.018, 22.831], [-9.074, 19.688, 22.84], [-8.121, 12.812, 25.003], [-8.79, 15.514, 25.003], [-9.459, 18.216, 25.003], [-11.464, 16.286, 25.003], [-10.127, 20.918, 25.003], [-12.133, 18.988, 25.003], [-14.139, 17.058, 25.003], [-10.796, 23.62, 25.003], [-12.802, 21.69, 25.003], [-14.807, 19.76, 25.003], [-13.47, 24.392, 25.003], [-15.476, 22.462, 25.003], [-16.145, 25.164, 25.003], [-11.242, 22.076, 27.217], [-11.91, 24.778, 27.217], [-12.579, 17.444, 27.217], [-14.585, 25.55, 27.217], [-13.247, 20.146, 27.217], [-15.253, 18.216, 27.217], [-8.567, 21.304, 27.217], [-13.916, 22.848, 27.217], [-15.922, 20.918, 27.217], [-9.236, 13.97, 27.217], [-16.59, 23.62, 27.217], [-9.904, 16.672, 27.217], [-10.573, 19.374, 27.217]]}, "structure_relaxed_by_DFT": {"cell_angstrom": [[0.0, 10.036, 0.0], [-8.692, 5.018, 0.0], [0.0, 0.0, 32.717]], "elements": ["Re", "Re", "Re", "Re", "Re", "Re", "Re", "Re", "Re", "Re", "Re", "Re", "B", "B", "B", "B", "B", "B", "B", "B", "B", "B", "B", "B", "B", "B", "B", "B", "B", "B", "B", "B", "B", "B", "B", "B", "Re", "Re", "Re", "Re", "Re", "Re", "Re", "Re", "Re", "Re", "Re", "Re", "B", "B", "B", "B", "B", "B", "B", "B", "B", "B", "B", "B", "B", "B", "B", "B", "B", "B", "B", "B", "B", "B", "B", "B", "Re", "Re", "Re", "Re", "Re", "Re", "Re", "Re", "Re", "Re", "Re", "Re", "B", "B", "B", "B", "B", "B", "B", "B", "B", "B", "B", "B", "B", "B", "B", "B", "B", "B", "B", "B", "B", "B", "B", "B", "Re", "Re", "Re", "Re", "Re", "Re", "Re", "Re", "Re", "Re", "Re", "Re", "B", "B", "B", "B", "B", "B", "B", "B", "B", "B", "B", "B", "B", "B", "B", "B", "B", "B", "B", "B", "B", "B", "B", "B", "Ir", "Ir", "Ir", "Ir", "Ir", "Ir", "Ir", "Ir", "Ir", "Ir", "Ir", "Ir", "Ir", "Ir", "Ir", "Ir", "Ir", "Ir", "Ir", "Ir", "Ir", "Ir", "Ir", "Ir", "Ir", "Ir", "Ir", "Ir", "Ir", "Ir", "Ir", "Ir", "Ir", "Ir", "Ir", "Ir", "Ir", "Ir", "Ir", "Ir", "Ir", "Ir", "Ir", "Ir", "Ir", "Ir", "Ir", "Ir", "Ir", "Ir", "Ir", "Ir"], "positions_angstrom": [[-0.108, 6.774, 18.282], [-7.133, 9.259, 18.289], [-4.396, 9.243, 18.298], [0.077, 1.728, 18.294], [-5.782, 6.604, 18.296], [-2.912, 6.56, 18.281], [-7.324, 4.223, 18.296], [-4.353, 4.062, 18.292], [-1.328, 4.235, 18.278], [-5.737, 11.733, 18.293], [-2.901, 1.617, 18.296], [-1.546, 9.27, 18.293], [-1.447, 5.856, 16.809], [0.048, 3.36, 16.813], [-5.799, 8.335, 16.827], [-1.416, 10.885, 16.826], [-7.241, 5.857, 16.814], [-4.358, 5.811, 16.814], [-0.031, 8.4, 16.814], [-5.818, 13.406, 16.826], [-2.848, 3.344, 16.857], [-7.263, 10.92, 16.858], [-4.344, 10.877, 16.814], [-2.924, 8.326, 16.86], [-0.009, 6.712, 16.114], [-7.224, 9.225, 16.12], [-4.348, 9.188, 16.116], [0.016, 1.688, 16.116], [-5.789, 6.675, 16.117], [-2.908, 6.675, 16.115], [-7.26, 4.189, 16.117], [-4.334, 4.156, 16.121], [-1.426, 4.181, 16.113], [-5.804, 11.721, 16.115], [-2.882, 1.678, 16.115], [-1.476, 9.206, 16.121], [-1.448, 5.856, 14.583], [0.014, 3.35, 14.591], [-5.795, 8.357, 14.595], [-1.44, 10.876, 14.595], [-7.242, 5.856, 14.589], [-4.348, 5.843, 14.592], [-0.008, 8.374, 14.592], [-5.8, 13.389, 14.595], [-2.885, 3.349, 14.601], [-7.25, 10.883, 14.601], [-4.345, 10.874, 14.602], [-2.9, 8.354, 14.602], [-0.004, 6.696, 13.106], [-7.236, 9.206, 13.108], [-4.344, 9.2, 13.108], [0.002, 1.677, 13.106], [-5.791, 6.689, 13.106], [-2.898, 6.686, 13.106], [-7.246, 4.182, 13.106], [-4.343, 4.174, 13.108], [-1.441, 4.184, 13.106], [-5.795, 11.71, 13.108], [-2.896, 1.675, 13.107], [-1.456, 9.204, 13.108], [-1.448, 5.855, 12.366], [0.004, 3.348, 12.372], [-5.792, 8.364, 12.374], [-1.448, 0.838, 12.374], [-7.242, 5.855, 12.368], [-4.344, 5.852, 12.372], [-0.002, 8.366, 12.372], [-5.794, 3.345, 12.374], [-2.894, 3.346, 12.376], [-7.243, 10.876, 12.376], [-4.345, 10.873, 12.377], [-2.898, 8.362, 12.376], [0.0, 6.691, 10.878], [-7.243, 9.2, 10.878], [-4.346, 9.2, 10.878], [0.0, 1.673, 10.878], [-5.794, 6.691, 10.878], [-2.897, 6.691, 10.878], [-7.243, 4.182, 10.878], [-4.346, 4.182, 10.878], [-1.449, 4.182, 10.878], [-5.794, 11.709, 10.878], [-2.897, 1.673, 10.878], [-1.449, 9.2, 10.878], [-1.448, 5.854, 9.368], [-8.691, 8.363, 9.368], [-5.794, 8.363, 9.368], [-1.448, 0.836, 9.368], [-7.243, 5.854, 9.368], [-4.346, 5.854, 9.368], [-8.691, 13.382, 9.368], [-5.794, 3.345, 9.368], [-2.897, 3.345, 9.368], [-7.243, 10.872, 9.368], [-4.346, 10.872, 9.368], [-2.897, 8.363, 9.368], [-8.691, 11.709, 8.676], [-7.243, 9.2, 8.676], [-4.345, 9.2, 8.676], [-8.691, 6.69, 8.676], [-5.794, 6.69, 8.676], [-2.897, 6.69, 8.676], [-7.243, 4.182, 8.676], [-4.345, 4.182, 8.676], [-1.448, 4.182, 8.676], [-5.794, 11.709, 8.676], [-2.897, 1.672, 8.676], [-1.448, 9.2, 8.676], [-1.448, 5.854, 7.167], [-8.691, 8.363, 7.167], [-5.794, 8.363, 7.167], [-1.448, 10.872, 7.167], [-7.242, 5.854, 7.167], [-4.345, 5.854, 7.167], [-8.691, 13.381, 7.167], [-5.794, 13.381, 7.167], [-2.896, 3.345, 7.167], [-7.242, 10.872, 7.167], [-4.345, 10.872, 7.167], [-2.896, 8.363, 7.167], [-1.448, 7.526, 5.5], [-8.691, 10.036, 5.5], [-5.794, 10.036, 5.5], [-1.448, 2.508, 5.5], [-7.242, 7.526, 5.5], [-4.345, 7.526, 5.5], [-8.691, 15.054, 5.5], [-5.794, 5.017, 5.5], [-2.896, 5.017, 5.5], [-7.242, 12.545, 5.5], [-4.345, 12.545, 5.5], [-2.896, 10.036, 5.5], [-2.896, 6.69, 5.547], [-1.448, 4.181, 5.547], [-7.242, 9.199, 5.547], [-2.896, 11.708, 5.547], [-8.691, 6.69, 5.547], [-5.793, 6.69, 5.547], [-1.448, 9.199, 5.547], [-7.242, 14.217, 5.547], [-4.345, 4.181, 5.547], [-8.691, 11.708, 5.547], [-5.793, 11.708, 5.547], [-4.345, 9.199, 5.547], [-11.156, 22.231, 20.637], [-11.931, 24.799, 20.551], [-12.595, 17.411, 20.553], [-14.556, 25.545, 20.55], [-13.22, 20.459, 20.457], [-15.078, 18.247, 20.498], [-8.473, 21.147, 20.639], [-14.035, 22.977, 20.504], [-15.928, 20.915, 20.431], [-8.979, 13.782, 20.459], [-16.888, 23.483, 20.455], [-9.969, 16.498, 20.503], [-10.755, 19.367, 20.64], [-9.594, 22.439, 22.746], [-10.316, 15.096, 22.752], [-11.018, 17.783, 22.748], [-13.025, 15.898, 22.762], [-11.716, 20.615, 22.746], [-13.687, 18.643, 22.752], [-15.662, 26.729, 22.748], [-12.395, 23.252, 22.748], [-14.386, 21.32, 22.742], [-16.34, 19.382, 22.742], [-15.072, 23.988, 22.752], [-8.35, 17.026, 22.742], [-9.074, 19.691, 22.747], [-8.122, 12.809, 24.891], [-8.79, 15.511, 24.891], [-9.459, 18.213, 24.891], [-11.465, 16.283, 24.891], [-10.128, 20.915, 24.891], [-12.133, 18.985, 24.891], [-14.139, 17.055, 24.891], [-10.796, 23.618, 24.891], [-12.802, 21.687, 24.891], [-14.808, 19.757, 24.891], [-13.471, 24.39, 24.891], [-15.476, 22.46, 24.891], [-16.145, 25.162, 24.891], [-11.242, 22.073, 27.105], [-11.911, 24.776, 27.105], [-12.579, 17.441, 27.105], [-14.585, 25.548, 27.105], [-13.248, 20.143, 27.105], [-15.254, 18.213, 27.105], [-8.568, 21.301, 27.105], [-13.916, 22.845, 27.105], [-15.922, 20.915, 27.105], [-9.236, 13.967, 27.105], [-16.591, 23.618, 27.105], [-9.905, 16.669, 27.105], [-10.573, 19.371, 27.105]]}, "run_times": ["search of a film's placings with PET-MAD (196 atoms): 158 s on 16 vCPUs (AMD EPYC).", "r²SCAN+rVV10 relaxation of a slab, 5 runs (52 to 196 atoms): 38 to 916 s each on 16 vCPUs (AMD EPYC, Intel Xeon)."]}